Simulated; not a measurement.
{"formula": "KS2O3", "space_group": "Cc", "property": "point defect", "of": {"defect": "S vacancy", "site": ["S", "4a", 0.3783, 0.1429, 0.8372]}, "method": {"name": "r²SCAN supercell at one k-point, searched from several starting structures in PBEsol, corrected for its size, and set against HSE06's band edges", "program": "VASP 6.6.1, with our DFT code for the band edges and the permittivity, and pydefect 0.10.1 for the correction", "known_error": "Seven anion vacancies' levels were 0.6 eV from measured ones on average; formation energies were 0.5 eV off for Schottky and Frenkel pairs, nearly all in halides, and a like calculation of neutral oxygen vacancies was 0.8 eV off."}, "notes": ["The remaining notes are on the crystal's structure and ground state.", "The gap in r²SCAN is typically 20 to 30% too narrow, by our tests."], "caution": "Some of these results are doubtful; see the notes after them.", "structure": {"cell": {"a": 22.225, "b": 8.005, "c": 10.137, "beta": 102.48}, "sites": [["K", "4a", 0, 0.0725, 0], ["K", "4a", 0.1551, 0.4118, 0.0613], ["K", "4a", 0.2053, 0.1151, 0.6763], ["K", "4a", 0.2918, 0.3453, 0.3906], ["S", "4a", 0.0099, 0.4468, 0.1759], ["S", "4a", 0.0319, 0.3104, 0.3458], ["S", "4a", 0.0551, 0.3165, 0.7326], ["S", "4a", 0.1188, 0.1941, 0.3451], ["S", "4a", 0.2727, 0.1699, 0.0069], ["S", "4a", 0.3639, 0.3707, 0.7187], ["S", "4a", 0.3688, 0.2108, 0.023], ["S", "4a", 0.3783, 0.1429, 0.8372], ["O", "4a", 0.0136, 0.1993, 0.6497], ["O", "4a", 0.0585, 0.3012, 0.877], ["O", "4a", 0.1153, 0.3315, 0.6979], ["O", "4a", 0.1162, 0.058, 0.4388], ["O", "4a", 0.1179, 0.1438, 0.2062], ["O", "4a", 0.1674, 0.3167, 0.3959], ["O", "4a", 0.2405, 0.299, 0.9168], ["O", "4a", 0.2595, 0.0012, 0.9537], ["O", "4a", 0.2656, 0.1891, 0.1463], ["O", "4a", 0.2972, 0.3908, 0.6711], ["O", "4a", 0.3917, 0.5041, 0.8089], ["O", "4a", 0.395, 0.3293, 0.6102]], "relaxed_in": "r²SCAN", "starting_structure": "a measured one from the Crystallography Open Database"}, "values": {"host_band_gap_eV": 5.11, "stable_charges": [0, -1, -2], "further_charges_may_be_stable": true, "transition_levels": [{"charges": "0/-1", "above_valence_band_eV": 3.65, "below_conduction_band_eV": 1.47}, {"charges": "-1/-2", "above_valence_band_eV": 3.79, "below_conduction_band_eV": 1.32}], "formation_energy_with_fermi_level_at_valence_band_top_eV": {"0": 0.52, "-1": 4.16, "-2": 7.95}, "formation_energy_with_fermi_level_in_mid_gap_eV": 0.52, "growth_for_these_energies": {"favours_the_defect": "most", "chemical_potentials_from_elements_at_0_K_eV": {"S": 0.0}, "in_equilibrium_with": ["the phases into which the crystal would decompose, in its place", "elemental S"]}, "unpaired_electrons": {"0": 0, "-1": 1, "-2": 0}, "capture_of_a_carrier": {"charge_before": -1, "captures": "hole", "zero_phonon_line_eV": 3.64, "relaxation_energy_eV": 2.3, "mean_phonon_energy_meV": 35, "huang_rhys_factor": 65.7, "classical_barrier_to_nonradiative_capture_eV": 0.2, "emission_peak_if_radiative_eV": 1.35, "emission_width_at_300_K_eV": 0.87}}, "ground_state": {"method": "r²SCAN", "program": "our DFT code", "energy_above_hull_meV_per_atom": 39, "magnetic_order": "none"}, "notes_on_the_results": {"notes": ["Charges from +2 to −2 were calculated, in a supercell of 96 atoms whose images lie 11.8 Å apart. There, at one mean-value k-point, away from Γ, VASP relaxed 18 defect structures with PBEsol, and then, with r²SCAN, the best at each charge that the defect held. A relaxation stops, often at its first step in the second functional, once it is predicted to gain under 4 meV more in the first or 8 meV in the second, and that gain is counted. One that runs out of steps may have up to 50 meV left. The size correction (after Kumagai and Oba) uses a static permittivity taken as 5.4 to 6.0 by axis. In our DFT code's perturbation theory with r²SCAN a polar vibration is too near zero in frequency to fix the permittivity, and that vibration is taken as real and very soft. Of three sites it is on the one that is lowest at a charge of 0, by 5.15 and 5.28 eV in PBEsol. Its other charges were started only there, and on another site its levels may differ. Of the eight sites that S has, only three were calculated.", "Aligned by the mean electrostatic potential, HSE06's valence-band top lies 0.55 eV below r²SCAN's, and its conduction-band bottom 0.39 eV above r²SCAN's, whose gap is 4.18 eV with the supercell's settings. Unless it is said below, a deep level stays put while those edges move, so its depth changes by that edge's shift.", "At a charge of 0, one S atom nearby moves 1.6 Å, into the empty site (so that the vacancy is then on that atom's site), and then has 2 S at 2.15 Å. At a charge of −1, with one unpaired electron and 83% of the atoms' spin on two S and two O, one S atom nearby moves 1.9 Å, into the empty site (so that the vacancy is then on that atom's site), and then has 1 S at 2.01 Å. At a charge of −2, one S atom nearby moves 2.3 Å, into the empty site (so that the vacancy is then on that atom's site), and then has 2 S at 2.12 Å.", "These energies put the crystal 39 meV per atom above its competing phases of other formulas, so it is taken as level with them, which narrows the chemical potentials' range or fixes them.", "At a charge of −1 the defect can capture a hole from the valence-band top, which frees 3.64 eV. The atoms then move, by 8.0 amu^½ Å in mass-weighted distance, and give 2.30 eV to phonons, so the emission peaks at 1.35 eV. Of that relaxation, 0.34 eV is the correction for the cell's size, mostly for the ions' polarisation beyond it. The motion and its forces are only those within the cell. By the forces that set off that motion, the phonons' mean energy is 35 meV, and so the Huang–Rhys factor is 66. That makes the band 0.67 eV wide at half its height in the cold, and 0.87 eV at 300 K. The two states' parabolas cross 0.20 eV up, which is the classical barrier to capture without light. Any error in HSE06's gap passes into these energies. Stiff modes rule the phonons' mean energy, so the Huang–Rhys factor is a lower bound. The hole is taken from its band's edge, though by this method it first traps itself in this crystal, by 0.98 eV, which would lower the zero-phonon line by as much. In our tests in GaN, this method's emission peaks were 0.15 to 0.9 eV too low.", "A separate search, for the crystal's doping limits, found this defect lower, with a formation energy at the valence-band top of 7.74 eV at a charge of −2, though perhaps on another site. So a stable charge or a level may be missing or wrong here.", "O₂ is taken as no richer than at 1000 K and 1 bar, and all else is at 0 K. With the Fermi level less than 1.14 eV below the conduction-band bottom its energy is below zero, so it would form until it had pushed the Fermi level back.", "By this method, the last electron at a charge of −1 and −2 is bound hardly more deeply, if at all, than one that traps itself in the perfect crystal, which gains 2.16 eV with its self-interaction avoided. So it may belong or pass to the host, and those charges may not be stable. The charge −1 is stable by only 0.07 eV, which is within this method's error, so it may not be stable at all. At a charge of 0, −1 and −2 the vacancy has moved from the site that is named to a neighbouring one, which may be of another kind. Only the nearest neighbours are listed, so longer bonds may be left out. HSE06 often makes so wide a gap too narrow, by a few tenths of an eV or, in the widest, by over 2 eV, so levels may lie further from one edge or both than is given, and one just inside the true gap may be missed. The edges' error also passes into the formation energies of charged states, and of those with a shallow or localised carrier."]}, "run_times": {"this_property": ["Our DFT code, r²SCAN single point (48 atoms, 15 k-points): 39 s on 4 vCPUs (Intel Xeon 6975P-C).", "Our DFT code, HSE06 single point with band energies (48 atoms, 9 k-points, bands at 2 k-points): 4.8 min on 32 vCPUs (Intel Xeon).", "Our DFT code, r²SCAN single point with band energies (48 atoms, 30 k-points, bands at 4 k-points): 99 s on 4 vCPUs (Intel Xeon Platinum 8259CL).", "Our DFT code, r²SCAN DFPT Γ-point phonons, permittivity and Born charges with their ground state (48 atoms, 15 k-points, further k-points of its own for the field's response): 10 s on one H100 GPU.", "pydefect, finite-size charge corrections, 15 runs: 2 to 3 s each on 4 vCPUs, summing to 35 s.", "Its runs, timed or not, include those on the perfect crystal, and any on an element, but not those behind its hull of competing phases."]}}